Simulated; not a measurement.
{"material": "amorphous SiO₂/largely crystalline HfO₂ with an oxide layer of 75% Ho and 25% Gd", "family": "dipole layers between amorphous silica and largely crystalline hafnia", "design": {"dopant": "Ho", "codopant": "Gd", "share": 25}, "added_cations_1e14_per_cm2": {"Gd": 1.81, "Ho": 5.44}, "method": "Learned potentials made this structure. NEP89 quenched the two films, and PET-MAD relaxed them, and then, with every mass set to 25 u, melted the middle of the stack at 5000 K, held it at 3200 K for 4.5 ps, cooled it to 1400 K in 9 ps and then to 100 K, and relaxed it. r²SCAN in VASP at 420 eV (PAW, Γ point, dipole correction) then relaxed it for up to 12 steps, towards 0.12 eV/Å. Atoms tagged 0 stayed where the potentials put them, and those tagged 2 moved as one body. A threshold shift is the vacuum step of a blank, which is the same stack with a layer of HfO₂, less this stack's. The learned potential is poor for open 4f shells, so it melted Y in place of Gd, and only the DFT relaxation tells the two apart. There Gd is trivalent, with its 4f electrons held in the core, so their levels are left out of the gap. The learned potential is poor for open 4f shells, so it melted Y in place of Ho, and only the DFT relaxation tells the two apart. There Ho is trivalent, with its 4f electrons held in the core, so their levels are left out of the gap. Our DFT code has no PAW file of Eu, Gd or Yb with 4f in the core, so VASP calculated these cells. The undoped ones are our DFT code's.", "check_against_measurements": "This method missed its check: for six elements, differences between mean shifts were 0.32 V off, where 0.25 was allowed and predicting no change gives 0.44. That supports a large change's direction, and not its size. The other quantities are unchecked. Measured with Gd alone, in other stacks: about −0.35 V from a cap of unknown dose, though +0.11 V without the gate's silicon overlayer (Caraveo-Frescas et al., Applied Physics Letters, 2012). No measured shift was compared for Ho.", "limits": "There is no silicon channel, gate metal or fixed charge, and the layer was put at the interface by hand. The potentials have no explicit long-range electrostatics. PET-MAD's energies favour large dipoles more than r²SCAN's do, so it probably exaggerates differences between layers. The slab's free faces can set its gap. The melt's height is fixed by an assumed volume for each oxide, which the added thickness mostly repeats.", "note": "This is one small glass. Its step scatters from glass to glass by 0.6 to 1.2 V, depending on the layer, so only the mean of many is a prediction. A state's shares are of its weight inside VASP's PAW spheres, and another division would give other shares.", "caution": "Some of these results are doubtful; see the notes after them.", "zero_of_the_shifts": "The blank only adds HfO₂ to HfO₂, which should shift nothing, yet its vacuum step lies 0.26 ± 0.05 V from that of the stack with no layer, for an unknown cause. So the zero of these shifts is unsure by about that much, and those from the blank were mostly more negative than the measured ones. This layer's mean shift is negative from the blank and positive from the stack with no layer, so the calculation doesn't show which way it moves a threshold.", "threshold_shift_of_all_cells_V": {"mean": -0.245, "standard_error": 0.076, "cells": 127, "mean_from_the_stack_with_no_layer": 0.015}, "r2SCAN": {"vacuum_step_hafnia_less_silica_eV": -1.828, "slab_gap_eV": 3.988, "highest_filled_state_shares": {"Si": 0.0, "O": 0.91, "Hf": 0.01, "Ho": 0.07, "Gd": 0.01}, "lowest_empty_state_shares": {"Si": 0.0, "O": 0.14, "Hf": 0.86, "Ho": 0.0, "Gd": 0.0}, "threshold_shift_V": 0.044, "largest_force_left_eV_per_angstrom": 0.269, "dopants": {"Gd": {"effective_coordination_number": 5.26, "oxygen_bond_angstrom": 2.307, "share_of_its_oxygens_on_Si": 0.73, "share_of_its_oxygens_on_Hf": 0.0}, "Ho": {"effective_coordination_number": 5.26, "oxygen_bond_angstrom": 2.242, "share_of_its_oxygens_on_Si": 0.57, "share_of_its_oxygens_on_Hf": 0.43}}, "Si_O_Si_bridges": 39, "oxygens_on_one_Si": 18, "O_O_bonds": 0}, "structure_from_the_learned_potentials": {"cell_angstrom": [10.5, 10.5, 29.0], "elements": "Si Si Si O O Si O Si O O O O O Si O Si O Si O O O Si O O Si O O O O O Si Si Si O Si Si O Si O O O O Si O Si O O O O O Si Si O O O Si Si O O O Si O O Si O O O O O O O O O O Hf O Hf Hf Hf O O Hf O O O O O O Hf Hf O Hf Hf O O Hf Hf O O Hf Hf Hf O O O Hf O Hf O Hf Hf O O O O O Hf O O Hf O O O O O O O O O O Hf O O O O O Hf O O Hf O O O Hf Ho Ho Ho Ho Ho O O Ho O O O O O O Gd O O Gd O O", "tags": "01111111100001010101110111110010001100111110011111000000000100001001011121112222112112211221212212122121211122121112112211112121121122212122222111111111111111111111", "positions_angstrom": [[6.223, 4.49, 6.412], [5.396, 4.325, 9.238], [9.871, 3.071, 11.528], [5.639, 7.107, 14.804], [8.725, 5.09, 14.48], [2.547, 5.448, 9.724], [1.188, 4.796, 9.099], [2.468, 9.321, 15.462], [2.283, 9.192, 11.147], [4.187, 0.811, 5.761], [7.568, 8.087, 5.863], [6.368, 3.982, 7.94], [7.666, 4.291, 5.664], [9.777, 8.392, 12.305], [9.73, 7.758, 7.344], [4.754, 1.961, 11.331], [4.166, 2.169, 7.955], [7.304, 1.854, 13.125], [9.373, 4.705, 7.598], [8.526, 2.503, 12.242], [4.713, 4.845, 16.62], [4.674, 3.735, 17.79], [4.89, 8.663, 6.216], [1.076, 9.531, 16.409], [9.284, 5.594, 13.059], [6.401, 5.25, 10.09], [5.711, 5.15, 12.817], [6.56, 9.543, 10.396], [3.679, 10.112, 8.055], [10.27, 10.38, 7.072], [6.924, 9.455, 8.832], [9.988, 9.17, 8.085], [6.169, 7.696, 6.672], [6.127, 0.39, 8.237], [6.567, 5.734, 11.594], [6.578, 8.752, 11.782], [9.416, 6.224, 5.314], [9.2, 7.764, 5.809], [10.317, 4.459, 12.412], [5.958, 7.261, 11.496], [1.204, 4.624, 16.478], [0.709, 2.203, 11.663], [1.422, 8.338, 10.111], [8.571, 9.499, 8.762], [10.389, 3.931, 8.611], [8.142, 5.733, 11.925], [9.602, 3.442, 9.958], [5.118, 3.138, 10.298], [2.29, 7.05, 9.648], [7.746, 0.566, 14.019], [9.216, 4.729, 5.968], [3.746, 9.859, 6.435], [6.428, 7.874, 8.295], [5.076, 3.48, 5.806], [2.205, 9.547, 5.894], [0.645, 10.102, 5.738], [0.906, 2.618, 6.069], [0.977, 9.071, 8.706], [0.717, 1.18, 5.266], [3.946, 5.043, 8.915], [3.995, 2.358, 6.335], [5.842, 6.102, 6.374], [2.51, 2.918, 5.943], [4.596, 0.791, 8.718], [3.484, 2.147, 12.31], [0.59, 2.769, 7.689], [10.373, 3.712, 5.392], [4.309, 0.772, 10.296], [10.183, 8.895, 5.043], [6.733, 2.877, 14.292], [6.098, 1.539, 12.11], [5.595, 9.222, 12.95], [9.867, 4.765, 22.135], [0.348, 2.156, 14.542], [8.009, 4.757, 18.485], [3.632, 9.467, 16.568], [1.118, 0.63, 22.428], [6.367, 8.538, 23.524], [2.863, 3.292, 23.527], [6.367, 10.012, 22.135], [5.888, 3.847, 18.926], [9.881, 2.072, 19.729], [6.366, 2.039, 21.942], [1.078, 3.308, 19.951], [6.055, 9.182, 18.588], [4.615, 1.995, 23.9], [1.116, 2.0, 23.9], [4.662, 1.23, 20.082], [6.57, 2.14, 19.898], [9.866, 3.294, 23.527], [2.868, 10.015, 22.141], [9.836, 7.222, 19.864], [6.363, 3.29, 23.526], [3.253, 3.776, 18.64], [1.117, 7.248, 23.9], [9.87, 8.542, 23.529], [4.66, 0.072, 17.85], [2.867, 2.042, 21.941], [8.386, 8.535, 19.447], [4.616, 0.628, 22.426], [4.614, 5.876, 22.42], [8.12, 10.035, 18.135], [6.37, 7.288, 21.938], [4.633, 6.629, 20.154], [8.112, 1.995, 23.898], [1.398, 10.056, 18.396], [6.853, 6.346, 18.042], [2.748, 2.143, 19.83], [8.117, 7.245, 23.894], [1.116, 5.881, 22.424], [6.457, 7.427, 19.596], [1.112, 4.442, 23.953], [8.157, 0.826, 20.312], [2.377, 6.416, 18.123], [3.17, 5.243, 14.031], [4.615, 4.436, 23.948], [1.069, 4.779, 18.49], [1.12, 6.05, 20.32], [9.872, 2.044, 21.943], [2.867, 8.54, 23.527], [2.729, 1.069, 18.139], [7.508, 3.896, 16.696], [8.396, 9.297, 16.34], [3.267, 9.235, 19.114], [8.115, 4.438, 23.949], [8.752, 1.554, 16.297], [9.869, 10.015, 22.14], [8.047, 6.09, 20.32], [9.796, 5.914, 18.339], [6.366, 4.762, 22.135], [2.788, 7.425, 19.77], [9.988, 0.422, 18.409], [4.618, 7.243, 23.893], [2.865, 7.292, 21.94], [9.877, 7.294, 21.941], [10.008, 7.037, 13.211], [8.115, 5.877, 22.422], [1.187, 0.796, 20.266], [2.863, 4.764, 22.138], [8.116, 0.626, 22.427], [4.619, 9.685, 23.952], [8.115, 9.687, 23.952], [1.119, 9.69, 23.957], [6.838, 1.878, 16.102], [9.843, 3.51, 15.826], [2.872, 5.978, 16.015], [9.997, 0.226, 15.03], [6.418, 5.083, 15.029], [6.66, 9.094, 14.902], [6.816, 1.138, 18.17], [2.675, 7.846, 14.792], [1.851, 0.395, 12.349], [2.352, 10.445, 14.34], [10.41, 9.7, 13.001], [2.748, 5.085, 11.277], [8.127, 8.601, 12.309], [9.898, 3.406, 18.112], [4.89, 2.276, 17.09], [4.2, 7.0, 13.157], [8.204, 3.353, 19.975], [5.826, 0.128, 16.086], [2.121, 3.812, 12.85], [10.444, 8.057, 10.85], [0.839, 8.488, 19.5]]}, "structure_after_r2SCAN": {"cell_angstrom": [10.5, 10.5, 29.0], "elements": "Si Si Si O O Si O Si O O O O O Si O Si O Si O O O Si O O Si O O O O O Si Si Si O Si Si O Si O O O O Si O Si O O O O O Si Si O O O Si Si O O O Si O O Si O O O O O O O O O O Hf O Hf Hf Hf O O Hf O O O O O O Hf Hf O Hf Hf O O Hf Hf O O Hf Hf Hf O O O Hf O Hf O Hf Hf O O O O O Hf O O Hf O O O O O O O O O O Hf O O O O O Hf O O Hf O O O Hf Ho Ho Ho Ho Ho O O Ho O O O O O O Gd O O Gd O O", "tags": "01111111100001010101110111110010001100111110011111000000000100001001011121112222112112211221212212122121211122121112112211112121121122212122222111111111111111111111", "positions_angstrom": [[6.223, 4.49, 6.412], [5.428, 4.358, 9.242], [10.01, 3.073, 11.488], [5.957, 7.192, 14.769], [8.95, 5.143, 14.377], [2.557, 5.405, 9.749], [1.195, 4.778, 9.101], [2.751, 9.446, 15.396], [2.355, 9.199, 11.084], [4.187, 0.811, 5.761], [7.568, 8.087, 5.863], [6.368, 3.982, 7.94], [7.666, 4.291, 5.664], [9.897, 8.487, 12.299], [9.73, 7.758, 7.344], [4.867, 1.985, 11.328], [4.166, 2.169, 7.955], [7.421, 1.94, 13.096], [9.373, 4.705, 7.598], [8.684, 2.538, 12.26], [5.041, 4.86, 16.496], [5.035, 3.778, 17.689], [4.89, 8.663, 6.216], [1.455, 9.631, 16.447], [9.476, 5.651, 12.942], [6.452, 5.304, 10.056], [5.951, 5.224, 12.801], [6.632, 9.612, 10.404], [3.679, 10.112, 8.055], [10.27, 10.38, 7.072], [6.931, 9.465, 8.825], [9.988, 9.17, 8.085], [6.169, 7.696, 6.672], [6.127, 0.39, 8.237], [6.744, 5.799, 11.533], [6.711, 8.836, 11.792], [9.416, 6.224, 5.314], [9.2, 7.764, 5.809], [10.473, 4.483, 12.316], [6.155, 7.334, 11.473], [1.527, 4.748, 16.419], [0.822, 2.163, 11.571], [1.464, 8.326, 10.081], [8.571, 9.499, 8.762], [10.389, 3.931, 8.611], [8.333, 5.813, 11.808], [9.616, 3.42, 9.945], [5.2, 3.161, 10.3], [2.293, 7.01, 9.668], [7.844, 0.696, 14.05], [9.216, 4.729, 5.968], [3.746, 9.859, 6.435], [6.428, 7.874, 8.295], [5.076, 3.48, 5.806], [2.205, 9.547, 5.894], [0.645, 10.102, 5.738], [0.906, 2.618, 6.069], [0.977, 9.071, 8.706], [0.717, 1.18, 5.266], [3.966, 5.037, 8.924], [3.995, 2.358, 6.335], [5.842, 6.102, 6.374], [2.51, 2.918, 5.943], [4.596, 0.791, 8.718], [3.634, 2.136, 12.356], [0.59, 2.769, 7.689], [10.373, 3.712, 5.392], [4.338, 0.802, 10.31], [10.183, 8.895, 5.043], [6.867, 2.983, 14.248], [6.238, 1.58, 12.068], [5.745, 9.299, 12.978], [10.222, 4.959, 22.027], [0.786, 2.414, 14.422], [8.331, 4.882, 18.387], [4.085, 9.834, 16.216], [1.472, 0.824, 22.32], [6.721, 8.733, 23.417], [3.217, 3.486, 23.419], [6.721, 10.206, 22.028], [6.243, 3.969, 18.816], [10.165, 2.209, 19.617], [6.721, 2.234, 21.834], [1.405, 3.416, 19.812], [6.414, 9.385, 18.613], [4.969, 2.19, 23.792], [1.471, 2.194, 23.792], [5.012, 1.368, 19.968], [6.934, 2.274, 19.788], [10.221, 3.488, 23.419], [3.222, 10.209, 22.033], [10.175, 7.362, 19.767], [6.718, 3.485, 23.419], [3.624, 3.85, 18.544], [1.471, 7.442, 23.793], [10.224, 8.737, 23.421], [4.95, 0.16, 17.774], [3.222, 2.237, 21.834], [8.765, 8.655, 19.244], [4.971, 0.823, 22.319], [4.969, 6.071, 22.312], [8.394, 10.117, 17.906], [6.724, 7.483, 21.83], [4.986, 6.809, 20.068], [8.467, 2.19, 23.79], [1.653, 10.217, 18.407], [7.183, 6.488, 17.973], [3.086, 2.277, 19.725], [8.472, 7.44, 23.786], [1.47, 6.076, 22.316], [6.827, 7.581, 19.52], [1.467, 4.637, 23.846], [8.504, 0.995, 20.283], [2.727, 6.492, 18.06], [3.427, 5.309, 14.01], [4.97, 4.631, 23.84], [1.361, 4.907, 18.411], [1.457, 6.18, 20.22], [10.227, 2.239, 21.835], [3.222, 8.735, 23.419], [3.027, 1.169, 18.074], [7.856, 4.0, 16.603], [8.874, 9.372, 16.162], [3.594, 9.303, 18.834], [8.469, 4.632, 23.841], [9.209, 1.731, 16.046], [10.224, 10.209, 22.032], [8.403, 6.26, 20.231], [10.126, 6.048, 18.254], [6.72, 4.956, 22.027], [3.13, 7.547, 19.653], [10.254, 0.546, 18.324], [4.972, 7.438, 23.786], [3.22, 7.486, 21.832], [10.232, 7.488, 21.833], [10.181, 7.104, 13.15], [8.47, 6.071, 22.314], [1.513, 0.942, 20.185], [3.218, 4.959, 22.03], [8.471, 0.821, 22.319], [4.973, 9.88, 23.844], [8.47, 9.881, 23.845], [1.473, 9.885, 23.849], [7.272, 1.95, 16.008], [10.174, 3.678, 15.733], [3.217, 6.033, 15.979], [10.495, 0.374, 14.939], [6.706, 5.16, 14.957], [7.028, 9.156, 14.824], [7.474, 1.46, 18.081], [2.979, 7.938, 14.828], [2.027, 0.442, 12.188], [2.325, 10.479, 14.241], [10.544, 9.814, 12.94], [2.778, 4.99, 11.278], [8.246, 8.705, 12.377], [10.196, 3.541, 18.011], [5.276, 2.279, 17.054], [4.431, 7.078, 13.14], [8.542, 3.522, 19.899], [6.5, 0.08, 16.326], [2.25, 3.779, 13.009], [10.477, 8.129, 10.823], [1.214, 8.621, 19.495]]}, "notes_on_the_results": {"known_limit": "Where our DFT code holds a lanthanide's 4f shell in the core, it uses pslibrary's PAW files with an added f projector. That projector was set by agreement with VASP, so a repeat in VASP isn't wholly independent. "}, "run_times": ["melt and quench of 2 cells with the learned potential PET-MAD, 64 runs (164 atoms): 2,476 to 5,236 s each on 4 vCPUs (AMD EPYC, Intel Xeon).", "r²SCAN relaxation in VASP, 128 runs (164 atoms): 1,748 to 6,874 s each on 16 vCPUs (AMD EPYC, Intel Xeon).", "HSE06 single point in VASP, 4 runs (164 atoms): 1,313 to 2,103 s each on 16 vCPUs (AMD EPYC, Intel Xeon)."]}